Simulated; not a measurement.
{"formula": "Fe2IrO6", "space_group": "Pnnm", "property": "orbital make-up of the electronic states", "method": {"name": "r²SCAN+U (U = 2.5 eV on Fe), with Löwdin's projections of the states", "program": "our DFT code", "known_error": "In our tests on eleven compounds of Cr to Ni, VASP's U, which acts on other orbitals than our DFT code's, gave the d states 1 to 9 points more of the valence edge, in one made the lowest empty state another band's, and moved the d states' centre up by up to 0.4 eV and the anion's p down by up to 0.6 in the five where those were compared, while another choice of orbitals often changes a share by 10 to 60% of itself."}, "notes": ["Our DFT code projects the states on free atoms' orbitals, made orthogonal by Löwdin's method, and our own script averages over energy, so counts and shares are approximate.", "A shell's centre is the mean energy of the middle 80% of its filled states, over all its element's atoms, and its marks are the means around their 10% and 90% points. Its count includes its share of the bonds, so a formally empty shell has one too.", "What a shell has below the lowest energy that is counted, as in the 2s bands of N, O and F, is left out, so its count can be short.", "Energies are from the valence-band top, and states are counted down to −12 eV. A shell may have gaps between its marks, so its centre is a mean and needn't be a level. Weight in a distant band can pull a mark far out, and the centre too.", "The U lowers the filled states of the shell that it acts on and raises the empty ones, so these figures depend on its size.", "The shares of the highest filled and the lowest empty state are means over any states that are degenerate with them. Those within 0.3 eV can differ, since a flatter band nearby can outweigh that state.", "The rest of the states lies in shells that aren't named, such as most elements' outer s, or in no orbital, as between the atoms. Most metals' empty p shells aren't projected on, so their neighbours' counts and shares take in part of that weight.", "These states are calculated without spin–orbit coupling, which would split Ir 5d.", "The remaining notes are on the crystal's structure and ground state.", "The magnetic orders were compared without spin–orbit coupling, which is strong on Ir, and can change which is lowest.", "r²SCAN+U can choose the wrong magnetic order, or give one to a crystal that really has none."], "caution": "The crystal's structure or ground state is in some doubt; see the notes after the results.", "values": {"filled_shells": {"Fe 3d": {"electrons_per_atom": 5.6, "centre_eV": -5.98, "lower_mark_eV": -7.6, "upper_mark_eV": -2.1}, "Ir 5d": {"electrons_per_atom": 6.1, "centre_eV": -4.87, "lower_mark_eV": -7.5, "upper_mark_eV": -0.5}, "O 2p": {"electrons_per_atom": 5.0, "centre_eV": -3.36, "lower_mark_eV": -6.8, "upper_mark_eV": -0.9}}, "shares_within_0.3_eV_of_the_valence_band_top_percent": {"O 2p": 62, "Ir 5d": 25, "Fe 3d": 11, "the rest": 3}, "shares_within_0.3_eV_of_the_conduction_band_bottom_percent": {"Ir 5d": 47, "O 2p": 44, "Fe 3d": 6, "the rest": 4}, "shares_of_the_highest_filled_state_percent": {"O 2p": 64, "Ir 5d": 28, "Fe 3d": 5, "the rest": 3}, "shares_of_the_lowest_empty_state_percent": {"Ir 5d": 50, "O 2p": 41, "Fe 3d": 5, "the rest": 4}}, "structure": {"cell": {"a": 4.64, "b": 5.147, "c": 8.405}, "sites": [["Fe", "4e", 0, 0, 0.1925], ["Ir", "2c", 0, 0.5, 0], ["O", "4g", 0.1984, 0.1749, 0], ["O", "8h", 0.2302, 0.6612, 0.1643]], "relaxed_in": "r²SCAN+U (U = 2.5 eV on Fe)", "starting_structure": "a calculated one from the Alexandria database"}, "ground_state": {"method": "r²SCAN+U", "program": "our DFT code", "energy_above_hull_meV_per_atom": 79, "magnetic_order": "antiferromagnetic"}, "notes_on_the_results": {"notes": ["The remaining notes are on the crystal's structure and ground state.", "Another structure of this formula, one built by analogy with a form of Co₂IrO₆, in space group P4_2/mnm, lies 54 meV per atom below the crystal.", "In its magnetic order, a distortion shifts atoms by up to 0.05 Å, which is averaged out in the structure that is given.", "The crystal has moments on Ir, which has no U, and in our tests on such compounds the gap in r²SCAN+U was typically a third of HSE06's."]}, "run_times": {"this_property": ["Our DFT code, r²SCAN+U single point with density of states (36 atoms, 84 k-points, 504-point k-mesh for the density of states, spin-polarised): 5.1 min on 16 vCPUs (Intel Xeon)."]}}